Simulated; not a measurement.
{"formula": "NaW2O5(AsO4)", "space_group": "P2_12_12_1", "property": "point defect", "of": {"defect": "O vacancy", "site": ["O", "4a", 0.1048, 0.7521, 0.1965]}, "method": {"name": "HSE06 supercell at one k-point, with the atoms held where r²SCAN left them after a search in PBEsol, and corrected for its size", "program": "VASP 6.6.1, with our DFT code for the band gap and the permittivities, and pydefect 0.10.1 for the correction", "known_error": "Seven anion vacancies' levels were 0.5 eV from measured ones on average."}, "notes": ["Charges from +2 to 0 were calculated, in a supercell of 104 atoms whose images lie 9.8 Å apart. There, at one mean-value k-point, away from Γ, VASP relaxed ten defect structures with PBEsol, and then, with r²SCAN, the best at each charge that the defect held. A relaxation stops, often at its first step in the second functional, once it is predicted to gain under 4 meV more in the first or 8 meV in the second, and that gain is counted. One that runs out of steps may have up to 50 meV left. The size correction (after Kumagai and Oba) uses a static permittivity of 14 to 114 by axis. Of three sites it is on the one that is lowest at a charge of +2, by 0.00 and 0.05 eV in PBEsol. Its other charges were started only there, and on another site its levels may differ. Of the nine sites that O has, only three were calculated.", "Only the nearest neighbours are listed, so longer bonds may be left out.", "In such a compound of W, HSE06's gap may be too wide as well as too narrow, and the levels' depths err with it.", "The remaining notes are on the crystal's structure and ground state.", "The gap in r²SCAN is typically 20 to 30% too narrow, by our tests."], "caution": "Some of these results are doubtful; see the notes after them.", "structure": {"cell": {"a": 4.91, "b": 8.693, "c": 16.613}, "sites": [["Na", "4a", 0.18, 0.0179, 0.3908], ["W", "4a", 0.1116, 0.1091, 0.6547], ["W", "4a", 0.1389, 0.6178, 0.4567], ["As", "4a", 0.1308, 0.2292, 0.2293], ["O", "4a", 0.0131, 0.2709, 0.1381], ["O", "4a", 0.048, 0.7514, 0.8991], ["O", "4a", 0.1048, 0.649, 0.7457], ["O", "4a", 0.1048, 0.7521, 0.1965], ["O", "4a", 0.1295, 0.4466, 0.8708], ["O", "4a", 0.1356, 0.9726, 0.0822], ["O", "4a", 0.1542, 0.2028, 0.9781], ["O", "4a", 0.2195, 0.4987, 0.0285], ["O", "4a", 0.2206, 0.0453, 0.2437]], "relaxed_in": "r²SCAN", "starting_structure": "a calculated one from the Materials Project"}, "values": {"host_band_gap_eV": 3.22, "stable_charges": [2, 0], "further_charges_may_be_stable": true, "transition_levels": [{"charges": "+2/0", "above_valence_band_eV": 2.49, "below_conduction_band_eV": 0.73}]}, "ground_state": {"method": "r²SCAN", "program": "our DFT code", "energy_above_hull_meV_per_atom": 0, "magnetic_order": "none"}, "notes_on_the_results": {"notes": ["VASP then ran HSE06 on three of the defect's structures and on the perfect cell, with the atoms held. Those are the states that were stable in r²SCAN or might become so, and the hybrid hasn't tested any other charge. The valence-band top is the perfect cell's highest level, moved by r²SCAN's step from its k-point to the true top, and the gap of 3.2 eV is HSE06's by our DFT code. These values leave out spin–orbit coupling, which narrows the ground state's gap by 0.02 eV.", "As the Fermi level rises through the gap, the defect's charge goes from +2 to 0. (+2/0) lies 2.49 eV above the valence-band top and 0.73 eV below the conduction-band bottom. It takes more than one electron at once (negative U), and there the charge +1 lies 0.64 eV higher by a hydrogen-like estimate. No negative state was found to be stable in the gap.", "Counting from the valence-band top, the study from r²SCAN's energies, in the same gap, has (+2/0) at 2.37 eV.", "At a charge of +2, one As atom nearby moves 1.1 Å away from the site, and then has 4 O at 1.67 to 1.81 Å. At a charge of 0, its nearest As (at first 1.70 Å away) moves about 0.35 Å inwards, and its nearest W (at first 1.97 Å away) moves about 0.1 Å outwards.", "No run was made at a negative charge, since the search stops where PBEsol shows no level of the defect's own for more electrons, so such a state isn't ruled out."]}, "run_times": {"this_property": ["Our DFT code, r²SCAN single point (52 atoms, 12 k-points): 44 s on 4 vCPUs (AMD EPYC).", "Our DFT code, HSE06 single point (52 atoms, 18 k-points): 5.4 min on 32 vCPUs (AMD EPYC).", "Our DFT code, r²SCAN single point with band energies (52 atoms, 30 k-points, bands at 4 k-points): 25 s on 16 vCPUs (AMD EPYC).", "Our DFT code, r²SCAN DFPT Γ-point phonons, permittivity and Born charges with their ground state (52 atoms, 30 k-points, further k-points of its own for the field's response): 9.4 min on 16 vCPUs (AMD EPYC).", "pydefect, finite-size charge corrections, 11 runs: 2 to 5 s each on 4 vCPUs, summing to 40 s.", "Its runs, timed or not, include those on the perfect crystal, and the semilocal search for the defect's structures."]}}